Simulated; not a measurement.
{"formula": "Nb6NiGa2", "space_group": "P-62m", "property": "Bader charges", "method": {"name": "r²SCAN, with Bader's analysis of the density", "program": "our DFT code", "known_error": "In our tests on over 100 crystals, our DFT code's and VASP's mean charges of an element differed by 0.01 e in the median, and by about 0.3 e at most, in perchlorates, where our DFT code's match a calculation with all the electrons."}, "notes": ["A Bader charge is not an oxidation state: in a salt it's usually smaller, and in an alloy it also counts how the atoms share the space.", "Our own script averages the atoms' charges, and gives any maximum of the density on a bond between two like atoms of a non-metal or metalloid to those atoms.", "Electrons between the atoms, as in an electride, count as an atom's unless the density has a maximum there."], "structure": {"cell": {"a": 7.116, "c": 3.438}, "sites": [["Nb", "3f", 0.4076, 0, 0], ["Nb", "3g", 0.7466, 0, 0.5], ["Ni", "1a", 0, 0, 0], ["Ga", "2d", "1/3", "2/3", 0.5]], "relaxed_in": "r²SCAN", "starting_structure": "a calculated one from the Alexandria database"}, "values": {"mean_charges_e": {"Nb": 0.63, "Ni": -1.51, "Ga": -1.13}, "mean_basin_volumes_Å3": {"Nb": 16.5, "Ni": 15.7, "Ga": 18.0}}, "ground_state": {"method": "r²SCAN", "program": "our DFT code", "energy_above_hull_meV_per_atom": 47, "magnetic_order": "none"}, "run_times": {"this_property": ["Our DFT code, r²SCAN single point with Bader charges (9 atoms, 686 k-points): 42 s on 4 vCPUs (AMD EPYC)."]}}